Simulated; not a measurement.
{"formula": "RbSnBr2Cl", "space_group": "I4/mcm", "property": "effective masses", "method": {"name": "r²SCAN+rVV10 without spin–orbit coupling or phonons, as the bare bands' conductivity masses, averaged over each edge's carriers at 300 K", "program": "The DFT code and BoltzTraP2 26.3.1", "known_error": "In our tests against HSE06 with spin–orbit coupling, r²SCAN's mean masses were 8% off for the electrons of 12 semiconductors and 13% off for the holes of nine, which were mostly too light."}, "notes": ["A carrier's mass is the harmonic mean over directions.", "The distance to the next band is the least at one k-point, among the states within 0.1 eV of the edge.", "Spin–orbit coupling on its heavy atoms can change the masses markedly.", "The remaining notes are on the crystal's structure and ground state.", "The gap of a halide in r²SCAN+rVV10 is typically 25 to 35% too narrow, by our tests.", "With spin–orbit coupling a gap in r²SCAN+rVV10 is usually too narrow, so it needn't be nearer the real one than the gap without."], "structure": {"cell": {"a": 8, "c": 11.123}, "sites": [["Rb", "4b", 0, 0.5, 0.25], ["Sn", "4c", 0, 0, 0], ["Br", "8h", 0.1866, 0.6866, 0], ["Cl", "4a", 0, 0, 0.25]], "relaxed_in": "r²SCAN+rVV10", "starting_structure": "a calculated one, made by putting other elements into a structure from the Materials Project or the Crystallography Open Database and relaxing it with the learned potential PET-OMat"}, "values": {"electron_mass_mₑ": 0.39, "electron_masses_by_direction_mₑ": {"in the ab plane": 0.34, "along c": 0.6}, "electron_density_of_states_mass_mₑ": 1.3, "effective_density_of_conduction_states_at_300_K_per_cm3": 3.9e+19, "conduction_bottom_at": "Γ", "distance_to_the_next_conduction_band_eV": 0.0, "hole_mass_mₑ": 0.14, "hole_masses_by_direction_mₑ": {"in the ab plane": 0.14, "along c": 0.13}, "hole_density_of_states_mass_mₑ": 0.13, "effective_density_of_valence_states_at_300_K_per_cm3": 1.1e+18, "valence_top_at": "Γ", "distance_to_the_next_valence_band_eV": 2.79}, "ground_state": {"method": "r²SCAN+rVV10", "program": "dft", "energy_above_hull_meV_per_atom": 57, "magnetic_order": "none"}, "notes_on_the_results": {"notes": ["Two bands meet at the conduction bottom, to within 5 meV."]}, "run_times": {"this_property": ["r²SCAN+rVV10 single point with band energies (10 atoms, 3×3×3 k-mesh, bands at 22 k-points): 25 s on 4 vCPUs (Intel Xeon).", "r²SCAN+rVV10 single point with band energies, 5 runs (10 atoms, 3×3×3 k-mesh): from 5 s (bands at 256 k-points) to 22 s (bands at 320 k-points) on 16 vCPUs, summing to 59 s.", "BoltzTraP2, band interpolation and Boltzmann transport (10 atoms, 4 bands, 613 irreducible k-points): 10 s on 4 vCPUs (Intel Xeon).", "Together these used 18 vCPU-minutes."]}}